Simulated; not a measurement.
{"formula": "NdScO3", "space_group": "Pnma", "property": "Seebeck coefficient against doping and temperature", "of": {"carriers": "holes"}, "method": {"name": "Boltzmann equation at a constant relaxation time, on r²SCAN's bands with spin–orbit coupling", "program": "VASP 6.6.1 and BoltzTraP2 26.3.1", "known_error": "In our only tests with gaps over 1 eV in r²SCAN, on three oxides and TiCoSb, whose gaps reach 2.2 eV, it fell short of all 14 measured coefficients, typically by a third."}, "notes": ["The bands are VASP's, with its own PAW files, since our DFT code can't give spin–orbit coupling with the PAW files that we made to hold 4f in the core. So their gap without the coupling can differ from the ground state's.", "BoltzTraP2 interpolated the bands from 122 k-points that symmetry leaves distinct, and misses further points near the edges by about 2 meV.", "Each mass is that of one parabolic band with as many holes and the same conductivity or Seebeck coefficient.", "The values without an axis are for grains of all orientations side by side.", "While one sign of carrier conducts, the coefficient depends on how the relaxation time changes with energy, and not on its length. The second set of values has scattering in proportion to the density of states, which in doped crystals missed measurements by more, nearly always falling short, and sometimes had the wrong sign.", "Doping only moves the Fermi level in the static crystal's bands, which is crude at 10²¹ per cm³. Phonon drag and polarons are left out, and whether the crystal can be so doped or so heated isn't calculated.", "The remaining notes are on the crystal's structure and ground state.", "Nd is calculated as trivalent, with its 4f electrons held in the core, so their moment and levels are left out. Its PAW file is pslibrary's, regenerated with an added f projector that was set by agreement with VASP.", "The gap in r²SCAN is usually too narrow, but the 4f levels that are left out, above all Pr's and Tb's, can really lie inside a wide gap, and make the real one narrower still."], "caution": "Some of these results are doubtful; see the notes after them.", "values": {"net_doping_per_cm3": [1e+18, 1e+19, 1e+20, 1e+21], "seebeck_coefficient_microvolt_per_K": {"300 K": [695, 497, 306, 143], "600 K": [800, 602, 405, 214], "900 K": [848, 650, 452, 256]}, "seebeck_coefficient_with_scattering_by_density_of_states_microvolt_per_K": {"300 K": [561, 365, 183, 63], "600 K": [704, 506, 310, 133], "900 K": [775, 576, 379, 188]}, "seebeck_coefficient_by_axis_microvolt_per_K": {"a": {"300 K": [700, 502, 308, 136], "600 K": [803, 605, 407, 218], "900 K": [852, 654, 456, 260]}, "b": {"300 K": [670, 473, 285, 136], "600 K": [788, 590, 393, 205], "900 K": [839, 641, 443, 248]}, "c": {"300 K": [734, 536, 341, 161], "600 K": [813, 614, 416, 221], "900 K": [854, 656, 458, 261]}}, "conductivity_over_relaxation_time_1e18_per_ohm_m_s": {"300 K": [0.011, 0.11, 1.0, 8.7], "600 K": [0.0069, 0.069, 0.68, 6.2], "900 K": [0.0049, 0.049, 0.48, 4.5]}, "conductivity_over_relaxation_time_by_axis_1e18_per_ohm_m_s": {"a": {"300 K": [0.011, 0.11, 1.1, 9.0], "600 K": [0.0073, 0.073, 0.72, 6.5], "900 K": [0.0052, 0.052, 0.52, 4.9]}, "b": {"300 K": [0.014, 0.14, 1.3, 9.7], "600 K": [0.0078, 0.078, 0.77, 6.8], "900 K": [0.0052, 0.052, 0.52, 4.8]}, "c": {"300 K": [0.0072, 0.072, 0.73, 7.3], "600 K": [0.0057, 0.057, 0.57, 5.4], "900 K": [0.0042, 0.042, 0.42, 4.0]}}, "fermi_level_below_the_valence_band_top_eV": {"300 K": [-0.13, -0.07, -0.01, 0.07], "600 K": [-0.35, -0.23, -0.11, 0.02], "900 K": [-0.6, -0.42, -0.24, -0.05]}, "conductivity_mass_in_electron_masses": {"300 K": [2.6, 2.6, 2.7, 3.3], "600 K": [4.1, 4.1, 4.1, 4.5], "900 K": [5.8, 5.8, 5.8, 6.2]}, "seebeck_mass_in_electron_masses": {"300 K": [4.8, 4.8, 5.0, 5.7], "600 K": [5.4, 5.4, 5.4, 5.4], "900 K": [5.2, 5.2, 5.2, 5.1]}, "highest_power_factor_over_relaxation_time_1e10_W_per_m_K2_s": {"300 K": 18, "600 K": 29, "900 K": 30}, "doping_at_that_power_factor_per_cm3": {"300 K": 1e+21, "600 K": 1e+21, "900 K": 1e+21}, "seebeck_coefficient_at_that_power_factor_microvolt_per_K": {"300 K": 143, "600 K": 214, "900 K": 256}, "gap_of_these_bands_eV": 4.88}, "structure": {"cell": {"a": 5.8, "b": 8.019, "c": 5.578}, "sites": [["Nd", "4c", 0.0565, 0.25, 0.4844], ["Sc", "4a", 0, 0, 0], ["O", "4c", 0.4603, 0.25, 0.6081], ["O", "8d", 0.2001, 0.5571, 0.699]], "relaxed_in": "r²SCAN", "starting_structure": "a measured one from the Crystallography Open Database"}, "ground_state": {"method": "r²SCAN", "program": "our DFT code", "energy_above_hull_meV_per_atom": 0, "magnetic_order_without_4f_moments": "none"}, "notes_on_the_results": {"notes": ["The bands have a gap of 4.88 eV, against a gap of 4.91 eV without spin–orbit coupling. The 4f electrons of Nd are held in the core. That leaves out their moments, which would scatter the carriers, and their levels, which may lie in the gap and trap them.", "Within 0.3 eV of their top, the valence bands have maxima at Γ (one valley), at Γ (one valley, 0.05 eV lower), at a point near k = (0, 0, 0.14) (2 valleys, 0.12 eV lower), at the zone-boundary point k = (0.5, 0, 0) (one valley, 0.14 eV lower) and further off at other points. Here k is in the reciprocal axes of the conventional cell. Valleys with a barrier of under 15 meV between them count as one.", "The highest power factor is sought among the dopings of 10¹⁷ to 10²¹ per cm³ that give the coefficient the carriers' own sign, and leave the Fermi level within 0.5 eV of the gap. At 300, 600 and 900 K it is still rising at one of those limits."]}, "run_times": {"this_property": ["VASP, r²SCAN single point, 2 runs (20 atoms): 4.2 min (24 k-points, light settings) and 11 min (90 k-points) on 4 vCPUs (AMD EPYC).", "VASP, r²SCAN single point with band energies (20 atoms, 36 k-points, bands at 76 k-points): 8.0 min on 16 vCPUs (Intel Xeon).", "VASP, r²SCAN+SOC single point with band energies, 3 runs (20 atoms, 36 k-points): from 19 min (bands at 14 k-points) to 63 min (bands at 92 k-points) on 16 vCPUs (AMD EPYC), summing to 2.1 h.", "BoltzTraP2, band interpolation and Boltzmann transport (20 atoms, 48 bands, 122 irreducible k-points): 11 s on 4 vCPUs (Intel Xeon).", "BoltzTraP2, band interpolation and search for valleys (20 atoms, 48 bands, 122 irreducible k-points): 3 s on 4 vCPUs (Intel Xeon).", "Together these used 36 vCPU-hours."]}}